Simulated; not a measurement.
{"formula": "LiMnO2", "space_group": "I4_1/amd", "property": "Bader charges", "method": {"name": "r²SCAN+U (U = 1.7 eV on Mn), with Bader's analysis of the density", "program": "our DFT code", "known_error": "In our tests on over 100 crystals, our DFT code's and VASP's mean charges of an element differed by 0.01 e in the median, and by about 0.3 e at most, in perchlorates, where our DFT code's match a calculation with all the electrons."}, "notes": ["A Bader charge is not an oxidation state: in a salt it's usually smaller, and in an alloy it also counts how the atoms share the space.", "Our own script averages the atoms' charges, and gives any maximum of the density on a bond between two like atoms of a non-metal or metalloid to those atoms.", "The remaining notes are on the crystal's structure and ground state.", "A real form can lie above another if it is made at high pressure or temperature. DFT can also misrank two forms, as r²SCAN puts rutile above anatase, and hcp Co above bcc.", "In our tests on oxides, the gap in r²SCAN with a U missed measured ones by 0.5 eV on average, and was about as often too wide as too narrow.", "r²SCAN+U can choose the wrong magnetic order, or give one to a crystal that really has none."], "caution": "The crystal's structure or ground state is in some doubt; see the notes after the results.", "structure": {"origin_choice": 2, "cell": {"a": 5.656, "c": 9.241}, "sites": [["Li", "8c", 0, 0, 0], ["Mn", "8d", 0, 0, 0.5], ["O", "16h", 0, 0.0187, 0.2494]], "relaxed_in": "r²SCAN+U (U = 1.7 eV on Mn)", "starting_structure": "a measured one from the Crystallography Open Database"}, "values": {"mean_charges_e": {"Li": 0.91, "Mn": 1.77, "O": -1.34}, "mean_basin_volumes_Å3": {"Li": 3.0, "Mn": 7.9, "O": 13.1}}, "ground_state": {"method": "r²SCAN+U", "program": "our DFT code", "energy_above_hull_meV_per_atom": 17, "magnetic_order": "antiferromagnetic"}, "notes_on_the_results": {"notes": ["The remaining notes are on the crystal's structure and ground state.", "The crystal lies 17 meV per atom above another structure of this formula, one built by analogy with a form of LiDyO₂, in space group P2_1/c.", "In its magnetic order, a distortion strains the crystal by up to 0.2%, which is averaged out in the structure that is given."]}, "run_times": {"this_property": ["Our DFT code, r²SCAN+U single point with Bader charges (16 atoms, 245 k-points, spin-polarised): 19 s on 16 vCPUs (AMD EPYC)."]}}